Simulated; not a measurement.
{"formula": "Ba2ZnBiAs", "space_group": "P2_1/m", "property": "lattice thermal conductivity", "of": {"temperature_K": 300}, "method": {"name": "the phonons' Boltzmann equation with three-phonon, four-phonon and isotope scattering, and wave-like tunnelling between branches, on forces from r²SCAN+rVV10", "program": "The DFT code, phono3py 4.13 and FourPhonon 1.3, with our own scripts for the force constants", "known_error": "In our test of r²SCAN near 300 K on 44 crystals that are bonded in three dimensions, it lay typically 13% above single crystals' measured values and 50% above polycrystals', and one in ten was off by a factor of 2."}, "notes": ["Bi and As are ordered here on sites with like surroundings, over which a real sample may mix them at random. The conductivity is the ordered model's. Scattering by disorder is left out, so the disordered alloy's may be several times lower, above all where it mixes unlike masses.", "The conductivity is a mean over directions, for the perfect lattice as it is at 0 K, whether or not that survives to this temperature.", "The force constants were fitted to the forces in 142 randomly displaced supercells, with Born charges found by perturbation theory with r²SCAN.", "The strongest bonds set the cubic forces' share, which says little of a loosely held atom.", "The carriers' medians are weighted by the heat that each mode carries, and that of the free path needn't be the product of the other two. These medians follow whichever modes still carry the heat, so more scattering can raise them.", "The carriers' speed along a direction is only its part that way, and the figures that name no direction are of the mean.", "Branches are counted from the lowest at each wavevector.", "The phonons' mesh has 945 wavevectors, and a listed mode's share of the heat is that of all its equivalent wavevectors together. The modes nearest Γ also stand for the longer waves that the mesh misses, so their shares, and those of the lowest frequencies, depend on the mesh.", "Tunnelling between branches is in the conductivity, and is left out of the shares of the heat and of the medians.", "An element's sites are numbered in the order in which the structure lists them.", "Wavevectors q are in the reciprocal axes of the conventional cell.", "The vibrations are calculated without spin–orbit coupling, which can shift them with such heavy atoms.", "The remaining notes are on the crystal's structure and ground state.", "Without spin–orbit coupling, the gap in r²SCAN+rVV10 of a compound of Pb, Bi or Po can be far wider than the real one, as it is in PbTe and Bi₂Te₃.", "With spin–orbit coupling a gap in r²SCAN+rVV10 is usually too narrow, so it needn't be nearer the real one than the gap without."], "structure": {"cell": {"a": 7.86, "b": 4.691, "c": 10.046, "beta": 106.4}, "sites": [["Ba", "2e", 0.1993, 0.25, 0.3982], ["Ba", "2e", 0.2369, 0.25, 0.9682], ["Zn", "2e", 0.5179, 0.25, 0.7378], ["Bi", "2e", 0.6798, 0.25, 0.3036], ["As", "2e", 0.8286, 0.25, 0.8261]], "relaxed_in": "r²SCAN+rVV10", "starting_structure": "a calculated one from the Alexandria database"}, "values": {"conductivity_W_per_m_K": 1.3, "conductivity_by_axis_W_per_m_K": {"a": 0.75, "b": 2.2, "c": 0.9}, "principal_conductivities_W_per_m_K": [0.74, 0.95, 2.2], "isotopically_pure_conductivity_W_per_m_K": 1.3, "conductivity_in_100_nm_grains_W_per_m_K": 0.95, "conductivity_by_axis_within_one_100_nm_grain_W_per_m_K": {"a": 0.54, "b": 1.6, "c": 0.66}, "frequency_below_which_heat_is_carried_in_100_nm_grains_cm-1": {"50%": 36, "90%": 79}, "percent_of_heat_by_the_lowest_three_branches_in_100_nm_grains": 57, "lattice_thermal_diffusivity_mm2_per_s": 1.1, "isochoric_heat_capacity_MJ_per_m3_K": 1.14, "heat_carriers": {"median_free_path_nm": 19, "median_speed_km_per_s": 1.4, "median_lifetime_ps": 13, "percent_of_heat_capacity_that_carries_half_the_heat": 1.4}, "heat_carriers_along_the_best_direction": {"median_speed_km_per_s": 1.3, "median_lifetime_ps": 11, "percent_of_heat_capacity_that_carries_half_the_heat": 1.2}, "heat_carriers_along_the_worst_direction": {"median_speed_km_per_s": 1.0, "median_lifetime_ps": 15, "percent_of_heat_capacity_that_carries_half_the_heat": 0.49}, "frequency_below_which_heat_is_carried_cm-1": {"50%": 29, "90%": 72}, "percent_of_heat_by_frequency_cm-1": {"0 to 10": 7, "10 to 20": 25, "20 to 30": 20, "30 to 40": 15, "40 to 50": 10, "50 to 60": 6, "60 to 70": 6, "70 to 80": 5, "80 to 90": 2, "90 to 100": 1, "over 100": 4}, "percent_of_heat_by_branch": {"1": 21, "2": 24, "3": 23, "4": 4, "5": 3, "6": 2, "7 to 30": 23}, "modes_that_carry_the_most_heat": [{"branch": 3, "at": "q = (0, 1/15, 0)", "equivalent_wavevectors": 2, "frequency_cm-1": 17, "speed_km_per_s": 3.5, "lifetime_ps": 93, "percent_of_heat": 4.2}, {"branch": 3, "at": "q = (1/9, 1/15, 0)", "equivalent_wavevectors": 4, "frequency_cm-1": 21, "speed_km_per_s": 3.1, "lifetime_ps": 47, "percent_of_heat": 2.8}, {"branch": 3, "at": "q = (0, 0, 1/7)", "equivalent_wavevectors": 2, "frequency_cm-1": 14, "speed_km_per_s": 2.8, "lifetime_ps": 80, "percent_of_heat": 2.4}, {"branch": 1, "at": "q = (0, 1/15, 0)", "equivalent_wavevectors": 2, "frequency_cm-1": 8, "speed_km_per_s": 1.7, "lifetime_ps": 210, "percent_of_heat": 2.2}, {"branch": 2, "at": "q = (1/9, 0, 0)", "equivalent_wavevectors": 2, "frequency_cm-1": 8, "speed_km_per_s": 1.6, "lifetime_ps": 240, "percent_of_heat": 2.1}, {"branch": 2, "at": "q = (0, 1/15, 1/7)", "equivalent_wavevectors": 4, "frequency_cm-1": 12, "speed_km_per_s": 1.7, "lifetime_ps": 110, "percent_of_heat": 2.1}, {"branch": 1, "at": "q = (0, 1/15, 1/7)", "equivalent_wavevectors": 4, "frequency_cm-1": 10, "speed_km_per_s": 1.6, "lifetime_ps": 72, "percent_of_heat": 1.2}, {"branch": 3, "at": "q = (1/9, 0, −1/7)", "equivalent_wavevectors": 2, "frequency_cm-1": 14, "speed_km_per_s": 2.4, "lifetime_ps": 49, "percent_of_heat": 1.1}], "heat_capacity_weighted_anharmonic_linewidth_percent_of_frequency": 2.0, "cubic_forces_at_classical_thermal_displacements_percent_of_harmonic": 22, "four_phonon_percent_of_heat_carrying_phonons_scattering": 11, "tunnelling_percent_of_conductivity": 6}, "ground_state": {"method": "r²SCAN+rVV10", "program": "dft", "energy_above_hull_meV_per_atom": 26, "magnetic_order": "none"}, "notes_on_the_results": {"notes": ["The direction of the lowest principal value lies 14° from a.", "The conductivity would be 13% higher without four-phonon scattering, and 2% lower in the relaxation-time approximation.", "Our own correction for the longest sound waves, which phono3py's mesh samples poorly, gives 11% of the conductivity.", "The grains' walls are taken to scatter every phonon. The conductivity in grains includes 0.08 W/(m K) of tunnelling, which was calculated again with the walls' scattering added to the modes' widths. The values by axis within one grain include tunnelling.", "Tunnelling isn't calculated again for the mean values without four-phonon scattering and with one isotope of each element, but is held at 0.08 W/(m K).", "By the fitted force constants, the lowest optical mode at Γ is 35 cm⁻¹, moving the atoms mostly along c, with 54% of its kinetic energy on Bi, 31% on Ba (16% on Ba2 and 14% on Ba1) and 13% on As; and the lowest mode of the waves that double the cell, at q = (0, 0, 1/2), is 19 cm⁻¹, moving the atoms mostly along a, with 38% of its kinetic energy on Bi, 34% on Ba (28% on Ba2), 15% on As and 13% on Zn. Under 40 cm⁻¹ the fit can be off by tens of cm⁻¹, and can hide a weak instability. A mode can be low because its atoms are heavy, so these shares needn't show which atom is held most loosely.", "A separate calculation of its harmonic spectrum, by frozen waves, found no imaginary mode at its own wavevectors."]}, "run_times": {"this_property": ["Drawing of randomly displaced supercells: 1 s on 4 vCPUs (AMD EPYC).", "r²SCAN+rVV10 single point, 146 runs: from 14 s (30 atoms, 18 k-points) to 94 s (50 atoms, 40 k-points) on 16 vCPUs, summing to 81 min.", "r²SCAN DFPT permittivity and Born charges with their ground state (10 atoms, 120 k-points, further k-points of its own for the field's response): 1.8 min on 16 vCPUs (AMD EPYC).", "phono3py and FourPhonon, phonon Boltzmann transport with three-phonon scattering and randomly sampled four-phonon processes, after a fit of force constants to given forces (10 atoms, 945 three-phonon q-points): 5.8 min on 16 vCPUs (Intel Xeon).", "Together these used 24 vCPU-hours."]}}